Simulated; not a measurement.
{"formula": "Cs4Re6Se13", "space_group": "C2/c", "property": "electric field gradients and quadrupole couplings", "method": {"name": "r²SCAN+rVV10", "program": "dft", "known_error": "In our tests on 74 crystals, 83 quadrupole couplings of various elements lay typically 10% from the measured ones, and within 25% four times in five, though small ones can be far off."}, "notes": ["The gradients are for atoms at rest. Vzz is the tensor's principal value of largest size. A coupling is the size of eQVzz/h, for the isotope's tabulated quadrupole moment Q (Stone, IAEA, INDC(NDS)-0833, 2021). A site's number counts its element's sites in the structure's order. The gradients are calculated with harder PAW data than usual, which can change the gradients at elements other than Re by about a tenth.", "Spin–orbit coupling is left out, which can move the gradients at and beside Re. In our tests it moved some heavy elements' by next to nothing, and Bi's in Bi₂Se₃ by over half.", "The remaining notes are on the crystal's structure and ground state.", "The gap in r²SCAN+rVV10 is typically 20 to 30% too narrow, by our tests."], "caution": "Some of these results are doubtful; see the notes after them.", "values": {"sites": {"Cs1": {"Vzz_1e21_V_per_m2": -9.12, "asymmetry": 0.94, "isotope": "133Cs", "quadrupole_coupling_size_MHz": 0.756, "highest_NQR_line_MHz": 0.146}, "Cs2": {"Vzz_1e21_V_per_m2": -8.43, "asymmetry": 0.15, "isotope": "133Cs", "quadrupole_coupling_size_MHz": 0.699, "highest_NQR_line_MHz": 0.149}, "Re1": {"Vzz_1e21_V_per_m2": -13.6, "asymmetry": 0.4, "Vzz_axis": "towards a neighbouring Se", "isotope": "187Re", "quadrupole_coupling_size_MHz": 637, "highest_NQR_line_MHz": 186}, "Re2": {"Vzz_1e21_V_per_m2": -11.6, "asymmetry": 0.17, "Vzz_axis": "towards a neighbouring Se", "isotope": "187Re", "quadrupole_coupling_size_MHz": 544, "highest_NQR_line_MHz": 162}, "Re3": {"Vzz_1e21_V_per_m2": -4.85, "asymmetry": 0.48, "Vzz_axis": "at 79° to its shortest bond (to Se)", "isotope": "187Re", "quadrupole_coupling_size_MHz": 227, "highest_NQR_line_MHz": 65.5}, "Se1": {"Vzz_1e21_V_per_m2": 24.4, "asymmetry": 0.98}, "Se2": {"Vzz_1e21_V_per_m2": 53.6, "asymmetry": 0.66}, "Se3": {"Vzz_1e21_V_per_m2": 51.2, "asymmetry": 0.7}, "Se4": {"Vzz_1e21_V_per_m2": 6.34, "asymmetry": 0.55}, "Se5": {"Vzz_1e21_V_per_m2": 7.27, "asymmetry": 0.16}, "Se6": {"Vzz_1e21_V_per_m2": 7.23, "asymmetry": 0.52}, "Se7": {"Vzz_1e21_V_per_m2": -4.44, "asymmetry": 1.0}}}, "structure": {"cell": {"a": 10.295, "b": 17.848, "c": 14.195, "beta": 100.88}, "sites": [["Cs", "8f", 0.2003, 0.0185, 0.272], ["Cs", "8f", 0.2194, 0.3814, 0.4208], ["Re", "8f", 0.1341, 0.2163, 0.0751], ["Re", "8f", 0.1451, 0.2061, 0.8929], ["Re", "8f", 0.1532, 0.3389, 0.9772], ["Se", "4e", 0, 0.8617, 0.25], ["Se", "8f", 0.0079, 0.4607, 0.9308], ["Se", "8f", 0.0486, 0.1802, 0.3337], ["Se", "8f", 0.0544, 0.2612, 0.5549], ["Se", "8f", 0.13, 0.0886, 0.9931], ["Se", "8f", 0.144, 0.3436, 0.1539], ["Se", "8f", 0.1665, 0.3237, 0.8019]], "relaxed_in": "r²SCAN+rVV10", "starting_structure": "a calculated one from the Materials Project"}, "ground_state": {"method": "r²SCAN+rVV10", "program": "dft", "energy_above_hull_meV_per_atom": 0, "magnetic_order": "none"}, "notes_on_the_results": {"notes": ["By Löwdin's projections, Re1's d orbitals hold 5.87 electrons, and dxy + dx²−y² − (dxz + dyz)/2 − dz² is 0.00, with z along the axis of Vzz; Re2's d orbitals hold 5.86 electrons, and dxy + dx²−y² − (dxz + dyz)/2 − dz² is 0.00, with z along the axis of Vzz; Re3's d orbitals hold 5.88 electrons, and dxy + dx²−y² − (dxz + dyz)/2 − dz² is 0.00, with z along the axis of Vzz. These counts move charge from anions to cations, so they compare only between sites with like neighbours, and to about 0.03 electron. A positive imbalance makes Vzz more positive, but uneven p orbitals, which aren't counted, often outweigh it.", "Where the asymmetry is near 1, Vzz's sign and axis say little."]}, "run_times": {"this_property": ["r²SCAN+rVV10 single point with electric field gradients (46 atoms, 30 k-points, 800 eV cutoff): 7.2 min on 16 vCPUs (Intel Xeon).", "r²SCAN+rVV10 single point (46 atoms, 30 k-points): 2.0 min on 16 vCPUs (Intel Xeon).", "Together these used 2.5 vCPU-hours."]}}